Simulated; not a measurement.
{"formula": "Rb2PdRh2S4", "space_group": "Fmmm", "property": "magnetic ground state among collinear orders", "method": {"name": "r²SCAN", "program": "dft", "known_error": "On insulators without a U in our tests, it told rightly whether a magnet has a net moment or is an antiferromagnet in 124 of 135, missed measured ordered moments by 0.4 μB on average, and gave an order to 9 of 22 that really have none. Its competing phases and elements may have used any of our builds. Put on one zero, their energies agreed within 0.13 meV per atom in nine of ten, but about one magnetic run in fifty ended in another state."}, "notes": ["The moments are spins alone, and a site's is that within a sphere whose radius is about 0.4 of its atom's shortest bond."], "caution": "Some of these results are doubtful; see the notes after them.", "values": {"magnetic_order": "antiferromagnetic", "kind_of_order_is_decided_in_this_method": true, "net_moment_μB_per_formula_unit": 0.0, "site_moments_μB": {"Pd": [0.09, -0.09], "Rh": [0.67, -0.67], "S": [0.08, -0.08]}, "list_of_orders": [{"order": "the ground state's order (spins opposed in none of the Rh–Rh pairs at 3.00 Å, none at 5.29 Å and all at 6.88 Å)", "energy_meV_per_magnetic_atom": -1.1}, {"order": "parallel spins", "energy_meV_per_magnetic_atom": 0}, {"order": "spins opposed in none of the Rh–Rh pairs at 3.00 Å, all at 5.29 Å and all at 6.88 Å", "energy_meV_per_magnetic_atom": 3.0}, {"order": "spins opposed in none of the Rh–Rh pairs at 3.00 Å, all at 5.29 Å and half at 6.88 Å", "energy_meV_per_magnetic_atom": 3.5}, {"order": "spins opposed in all of the Rh–Rh pairs at 3.00 Å, none at 5.29 Å and all at 6.88 Å (0.4 μB on Rh)", "energy_meV_per_magnetic_atom": 75}]}, "structure": {"cell": {"a": 6.006, "b": 10.578, "c": 13.76}, "sites": [["Rb", "8i", 0, 0, 0.3418], ["Pd", "4a", 0, 0, 0], ["Rh", "8e", 0.25, 0.25, 0], ["S", "16m", 0, 0.1666, 0.1133]], "relaxed_in": "r²SCAN", "starting_structure": "a calculated one from the Open Quantum Materials Database"}, "ground_state": {"method": "r²SCAN", "program": "dft", "energy_above_hull_meV_per_atom": 27}, "notes_on_the_results": {"notes": ["By their coarse meshes of k-points, the list's energies can be several meV off.", "Spins are parallel out to 6.08 Å, and opposed in all of the Rh–Rh pairs at 6.88 Å and in all at 7.51 Å. The spins form alternating (001) layers, 6.9 Å apart.", "This is the lowest state found from 11 collinear starts. The list's distances and energies, per Rh, are from rougher runs with fewer k-points, on the structure relaxed from parallel spins. With the full k-points, and relaxed only where that promised a gain, this state lies 1.1 meV per Rh below parallel spins. Relaxing this order promised next to no gain, so its structure is the one to which the parallel start relaxed. The list leaves out further states, from +4.1 up.", "Calculated moments can open a gap as narrow as this crystal's in one that is really a metal, as r²SCAN's do in TaSe₂, though a real gap may also be wider.", "The ground state leaves out spin–orbit coupling, which is strong on Rh, and can change or remove the moments, and with them the order and any gap."]}}